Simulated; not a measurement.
{"material": "amorphous SiO₂/largely crystalline HfO₂ with an oxide layer of 75% Nb and 25% B", "family": "dipole layers between amorphous silica and largely crystalline hafnia", "design": {"dopant": "Nb", "codopant": "B", "share": 25}, "added_cations_1e14_per_cm2": {"B": 1.81, "Nb": 5.44}, "method": "Learned potentials made this structure. NEP89 quenched the two films, and PET-MAD relaxed them, and then, with every mass set to 25 u, melted the middle of the stack at 5000 K, held it at 3200 K for 4.5 ps, cooled it to 1400 K in 9 ps and then to 100 K, and relaxed it. r²SCAN at 500 eV (PAW, Γ point, dipole correction) then relaxed it for up to 12 steps, towards 0.12 eV/Å. Atoms tagged 0 stayed where the potentials put them, and those tagged 2 moved as one body. The undoped stacks' and crystalline oxides' values were calculated beforehand in the DFT code, with the same PAW files. A threshold shift is the vacuum step of a blank, which is the same stack with a layer of HfO₂, less this stack's.", "check_against_measurements": "This method missed its check: for six elements, differences between mean shifts were 0.32 V off, where 0.25 was allowed and predicting no change gives 0.44. That supports a large change's direction, and not its size. The other quantities are unchecked. No measured shift was compared for B. No measured shift was compared for Nb.", "limits": "There is no silicon channel, gate metal or fixed charge, and the layer was put at the interface by hand. The potentials have no explicit long-range electrostatics. PET-MAD's energies favour large dipoles more than r²SCAN's do, so it probably exaggerates differences between layers. The slab's free faces can set its gap. The melt's height is fixed by an assumed volume for each oxide, which the added thickness mostly repeats.", "note": "This is one small glass. Its step scatters from glass to glass by 0.6 to 1.2 V, depending on the layer, so only the mean of many is a prediction. A state's shares are as the DFT code divides it among the atoms, and another division would give other shares.", "zero_of_the_shifts": "The blank only adds HfO₂ to HfO₂, which should shift nothing, yet its vacuum step lies 0.26 ± 0.05 V from that of the stack with no layer, for an unknown cause. So the zero of these shifts is unsure by about that much, and those from the blank were mostly more negative than the measured ones. This layer's mean shift is negative from the blank and positive from the stack with no layer, so the calculation doesn't show which way it moves a threshold.", "threshold_shift_of_all_cells_V": {"mean": -0.247, "standard_error": 0.063, "cells": 122, "mean_from_the_stack_with_no_layer": 0.011}, "r2SCAN": {"vacuum_step_hafnia_less_silica_eV": -1.23, "slab_gap_eV": 3.092, "highest_filled_state_shares": {"Si": 0.0, "O": 0.95, "Hf": 0.05, "Nb": 0.0, "B": 0.0}, "lowest_empty_state_shares": {"Si": 0.01, "O": 0.35, "Hf": 0.03, "Nb": 0.6, "B": 0.01}, "threshold_shift_V": -0.375, "largest_force_left_eV_per_angstrom": 0.119, "dopants": {"B": {"effective_coordination_number": 2.98, "oxygen_bond_angstrom": 1.372, "share_of_its_oxygens_on_Si": 0.17, "share_of_its_oxygens_on_Hf": 0.33}, "Nb": {"effective_coordination_number": 4.44, "oxygen_bond_angstrom": 1.911, "share_of_its_oxygens_on_Si": 0.18, "share_of_its_oxygens_on_Hf": 0.71}}, "Si_O_Si_bridges": 44, "oxygens_on_one_Si": 8, "O_O_bonds": 0}, "structure_from_the_learned_potentials": {"cell_angstrom": [10.5, 10.5, 30.0], "elements": "Si Si O O Si O O Si O Si Si Si O O O O Si Si O O O O Si O O O O O Si O Si O O O O O Si O Si O Si O O O O O O O O O Si O Si Si Si Si O Si O O O O O Si Si O O O O O O Si O Hf O Hf O O O O O O O O O Hf O Hf Hf O O O O O O Hf Hf O Hf Hf O O O O O O Hf Hf O Hf Hf Hf O O Hf O Hf O O Hf O Hf O O Hf Hf O Hf O O O O O O Hf O O O O Hf O Hf O O O O O Nb Nb O O O Nb O B Nb Nb O Nb O O O O O O O O O B O", "tags": "01100001000110100010110101011010010101101011100000010111000111101101010122212111112121121221121211112112222111212221222222221211222111221122111111111111111111111111111111", "positions_angstrom": [[4.136, 7.156, 6.606], [8.35, 10.185, 13.232], [5.283, 0.062, 11.619], [8.192, 3.64, 8.925], [0.783, 10.255, 6.258], [3.46, 0.611, 9.29], [5.888, 6.121, 8.825], [4.431, 6.208, 11.881], [10.328, 5.417, 8.203], [1.398, 2.364, 6.752], [1.23, 7.497, 6.178], [4.745, 7.456, 14.421], [8.972, 9.607, 11.844], [1.045, 3.868, 6.328], [2.448, 4.02, 10.678], [9.166, 0.664, 9.124], [3.33, 0.616, 7.683], [4.938, 7.411, 9.222], [5.257, 6.476, 13.236], [4.761, 0.127, 7.144], [4.384, 8.853, 13.647], [3.076, 8.963, 17.308], [5.347, 4.935, 7.803], [2.89, 0.272, 11.81], [4.253, 4.158, 8.712], [3.444, 6.915, 15.196], [7.31, 9.97, 7.359], [1.262, 6.288, 10.15], [9.901, 8.327, 11.375], [4.71, 5.647, 6.487], [8.646, 3.639, 10.452], [0.608, 2.029, 8.133], [0.932, 1.259, 5.623], [0.918, 0.599, 10.277], [3.703, 7.352, 8.165], [4.917, 4.856, 11.157], [5.804, 9.42, 7.428], [4.462, 2.356, 10.78], [9.506, 5.528, 12.376], [8.168, 1.87, 6.978], [10.432, 1.571, 9.514], [9.794, 10.191, 6.855], [8.018, 1.271, 13.533], [6.881, 9.505, 13.388], [2.857, 6.089, 12.241], [0.265, 6.257, 5.734], [1.03, 7.616, 7.807], [5.348, 8.243, 6.36], [2.071, 10.156, 7.277], [5.714, 8.797, 8.931], [7.937, 3.423, 7.351], [10.038, 2.791, 10.48], [8.584, 0.428, 7.602], [1.337, 10.43, 11.649], [4.023, 3.822, 10.294], [1.735, 5.324, 11.356], [6.418, 3.913, 7.174], [10.377, 4.962, 6.641], [2.784, 7.264, 5.75], [4.577, 7.408, 10.787], [0.93, 8.864, 11.615], [8.934, 5.17, 10.892], [8.575, 4.801, 13.486], [0.256, 6.779, 8.972], [4.05, 0.803, 10.809], [9.545, 7.15, 12.436], [2.973, 2.084, 7.054], [9.753, 7.796, 9.819], [0.846, 8.879, 5.407], [0.537, 4.964, 12.382], [8.918, 4.305, 6.396], [5.365, 10.064, 13.181], [3.536, 0.317, 24.529], [10.156, 7.315, 23.065], [6.022, 2.066, 22.765], [3.828, 5.631, 20.473], [6.02, 5.565, 22.772], [1.386, 0.667, 17.097], [5.212, 4.316, 16.375], [0.73, 4.796, 18.122], [2.131, 4.058, 20.64], [0.386, 6.302, 15.735], [0.771, 9.063, 22.773], [10.429, 7.327, 21.001], [0.768, 5.566, 22.778], [8.116, 5.489, 20.513], [7.796, 9.969, 19.731], [2.243, 2.066, 24.157], [8.377, 1.004, 15.83], [8.785, 3.814, 24.534], [8.745, 2.071, 22.57], [3.785, 4.922, 18.58], [7.783, 2.173, 20.112], [3.498, 2.072, 22.573], [10.351, 9.398, 18.988], [10.156, 3.815, 23.062], [2.026, 2.075, 20.564], [7.444, 2.744, 15.567], [7.045, 4.096, 17.211], [5.857, 2.155, 20.159], [6.021, 9.064, 22.77], [0.174, 0.271, 21.014], [6.984, 4.717, 19.117], [3.497, 9.063, 22.576], [3.534, 3.815, 24.532], [8.743, 5.564, 22.577], [2.242, 5.564, 24.162], [1.122, 8.889, 20.58], [9.129, 8.101, 17.296], [6.375, 8.825, 20.441], [2.242, 9.064, 24.16], [9.158, 0.837, 19.618], [8.785, 0.318, 24.524], [8.783, 7.315, 24.535], [7.491, 9.064, 24.158], [7.502, 7.3, 20.826], [10.159, 0.316, 23.057], [6.343, 3.814, 24.583], [3.493, 5.564, 22.575], [7.493, 2.066, 24.154], [3.533, 7.314, 24.53], [4.909, 0.316, 23.059], [6.346, 0.317, 24.583], [1.093, 3.814, 24.589], [0.685, 5.511, 20.055], [7.491, 5.564, 24.16], [5.056, 0.72, 14.325], [0.383, 2.825, 17.357], [1.096, 0.316, 24.583], [1.093, 7.317, 24.593], [6.343, 7.316, 24.586], [5.79, 2.618, 18.174], [5.342, 0.299, 20.85], [2.456, 10.29, 19.758], [4.905, 3.815, 23.058], [8.745, 9.061, 22.575], [4.97, 3.822, 20.955], [2.258, 6.896, 20.254], [0.771, 2.067, 22.77], [4.906, 7.313, 23.059], [5.913, 7.681, 15.53], [1.902, 7.604, 16.153], [4.881, 7.271, 20.92], [9.153, 1.382, 17.65], [7.756, 6.102, 16.784], [7.61, 3.038, 11.522], [0.748, 7.505, 17.952], [9.751, 5.921, 17.172], [7.077, 8.138, 16.927], [7.272, 9.939, 16.492], [0.543, 2.17, 19.266], [1.243, 9.116, 15.146], [2.918, 0.177, 17.913], [2.308, 3.209, 16.748], [10.198, 8.406, 18.097], [0.919, 0.419, 14.768], [7.387, 3.216, 13.456], [6.097, 8.215, 18.442], [4.01, 3.451, 17.502], [5.734, 3.572, 13.524], [10.341, 1.848, 15.45], [9.358, 6.098, 19.094], [3.454, 2.005, 19.094], [0.633, 0.634, 12.938], [9.207, 4.052, 16.972], [2.719, 0.965, 14.698], [9.304, 10.022, 14.576], [9.876, 4.265, 20.923], [4.014, 0.931, 15.185], [4.166, 1.098, 16.558]]}, "structure_after_r2SCAN": {"cell_angstrom": [10.5, 10.5, 30.0], "elements": "Si Si O O Si O O Si O Si Si Si O O O O Si Si O O O O Si O O O O O Si O Si O O O O O Si O Si O Si O O O O O O O O O Si O Si Si Si Si O Si O O O O O Si Si O O O O O O Si O Hf O Hf O O O O O O O O O Hf O Hf Hf O O O O O O Hf Hf O Hf Hf O O O O O O Hf Hf O Hf Hf Hf O O Hf O Hf O O Hf O Hf O O Hf Hf O Hf O O O O O O Hf O O O O Hf O Hf O O O O O Nb Nb O O O Nb O B Nb Nb O Nb O O O O O O O O O B O", "tags": "01100001000110100010110101011010010101101011100000010111000111101101010122212111112121121221121211112112222111212221222222221211222111221122111111111111111111111111111111", "positions_angstrom": [[4.136, 7.156, 6.606], [8.405, 10.224, 13.142], [5.348, 0.067, 11.534], [8.192, 3.64, 8.925], [0.783, 10.255, 6.258], [3.46, 0.611, 9.29], [5.888, 6.121, 8.825], [4.437, 6.202, 11.865], [10.328, 5.417, 8.203], [1.398, 2.364, 6.752], [1.23, 7.497, 6.178], [4.808, 7.49, 14.348], [9.017, 9.643, 11.755], [1.045, 3.868, 6.328], [2.438, 4.032, 10.673], [9.166, 0.664, 9.124], [3.33, 0.616, 7.683], [4.938, 7.411, 9.222], [5.303, 6.478, 13.189], [4.761, 0.127, 7.144], [4.445, 8.873, 13.554], [3.089, 9.05, 17.187], [5.347, 4.935, 7.803], [2.94, 0.204, 11.764], [4.253, 4.158, 8.712], [3.51, 6.96, 15.13], [7.31, 9.97, 7.359], [1.258, 6.298, 10.157], [9.914, 8.337, 11.334], [4.71, 5.647, 6.487], [8.673, 3.642, 10.435], [0.608, 2.029, 8.133], [0.932, 1.259, 5.623], [0.958, 0.564, 10.206], [3.703, 7.352, 8.165], [4.911, 4.853, 11.139], [5.804, 9.42, 7.428], [4.44, 2.358, 10.781], [9.507, 5.55, 12.355], [8.168, 1.87, 6.978], [10.442, 1.554, 9.508], [9.794, 10.191, 6.855], [8.047, 1.302, 13.417], [6.953, 9.508, 13.297], [2.868, 6.092, 12.238], [0.265, 6.257, 5.734], [1.03, 7.616, 7.807], [5.348, 8.243, 6.36], [2.071, 10.156, 7.277], [5.714, 8.797, 8.931], [7.937, 3.423, 7.351], [10.048, 2.765, 10.487], [8.584, 0.428, 7.602], [1.385, 10.398, 11.577], [4.008, 3.822, 10.29], [1.736, 5.333, 11.362], [6.418, 3.913, 7.174], [10.377, 4.962, 6.641], [2.784, 7.264, 5.75], [4.568, 7.408, 10.777], [0.957, 8.839, 11.572], [8.986, 5.171, 10.859], [8.542, 4.841, 13.44], [0.256, 6.779, 8.972], [4.083, 0.793, 10.782], [9.535, 7.173, 12.397], [2.973, 2.084, 7.054], [9.746, 7.799, 9.787], [0.846, 8.879, 5.407], [0.538, 4.988, 12.394], [8.918, 4.305, 6.396], [5.441, 10.068, 13.092], [3.633, 0.426, 24.323], [10.252, 7.424, 22.86], [6.119, 2.174, 22.56], [3.939, 5.747, 20.265], [6.116, 5.674, 22.567], [1.459, 0.768, 16.913], [5.289, 4.437, 16.196], [0.799, 4.877, 17.912], [2.228, 4.178, 20.434], [0.403, 6.431, 15.537], [0.867, 9.172, 22.567], [10.534, 7.448, 20.79], [0.865, 5.675, 22.573], [8.212, 5.579, 20.321], [7.917, 10.031, 19.506], [2.34, 2.175, 23.952], [8.436, 1.072, 15.696], [8.881, 3.923, 24.328], [8.842, 2.18, 22.364], [3.841, 5.028, 18.376], [7.857, 2.252, 19.906], [3.595, 2.181, 22.368], [10.49, 9.502, 18.781], [10.252, 3.924, 22.857], [2.131, 2.204, 20.375], [7.47, 2.789, 15.449], [7.11, 4.198, 17.045], [5.932, 2.267, 19.959], [6.117, 9.173, 22.564], [0.234, 0.359, 20.826], [7.035, 4.828, 18.949], [3.593, 9.172, 22.371], [3.63, 3.924, 24.326], [8.839, 5.673, 22.371], [2.338, 5.673, 23.956], [1.234, 8.998, 20.398], [9.205, 8.184, 17.153], [6.498, 8.924, 20.27], [2.338, 9.172, 23.955], [9.25, 0.93, 19.435], [8.881, 0.427, 24.318], [8.88, 7.424, 24.33], [7.588, 9.172, 23.952], [7.605, 7.384, 20.646], [10.256, 0.424, 22.851], [6.44, 3.923, 24.377], [3.59, 5.673, 22.37], [7.589, 2.175, 23.948], [3.63, 7.423, 24.325], [5.005, 0.425, 22.853], [6.442, 0.426, 24.378], [1.19, 3.922, 24.384], [0.79, 5.634, 19.83], [7.587, 5.673, 23.955], [5.14, 0.742, 14.206], [0.46, 2.915, 17.174], [1.192, 0.425, 24.378], [1.19, 7.426, 24.387], [6.439, 7.424, 24.38], [5.865, 2.724, 17.975], [5.452, 0.403, 20.643], [2.533, 10.462, 19.617], [5.002, 3.924, 22.852], [8.842, 9.17, 22.369], [5.067, 3.94, 20.76], [2.368, 7.01, 20.044], [0.868, 2.176, 22.564], [5.002, 7.422, 22.854], [5.978, 7.763, 15.429], [1.95, 7.682, 16.011], [4.989, 7.375, 20.726], [9.235, 1.469, 17.485], [7.82, 6.195, 16.615], [7.589, 3.072, 11.464], [0.816, 7.545, 17.798], [9.804, 6.004, 16.984], [7.155, 8.222, 16.806], [7.336, 10.02, 16.373], [0.642, 2.269, 19.083], [1.313, 9.211, 15.023], [2.994, 0.278, 17.754], [2.382, 3.29, 16.547], [10.287, 8.484, 17.935], [1.003, 0.518, 14.655], [7.369, 3.245, 13.385], [6.148, 8.298, 18.296], [4.078, 3.555, 17.302], [5.71, 3.576, 13.447], [10.391, 1.938, 15.277], [9.437, 6.2, 18.907], [3.553, 2.13, 18.9], [0.68, 0.668, 12.821], [9.268, 4.132, 16.781], [2.801, 1.061, 14.53], [9.369, 10.079, 14.476], [9.989, 4.387, 20.713], [4.082, 0.992, 15.033], [4.228, 1.17, 16.402]]}, "run_times": ["melt and quench of 2 cells with the learned potential PET-MAD, 64 runs (170 atoms): 2,084 to 5,626 s each on 4 vCPUs (AMD EPYC, Intel Xeon).", "r²SCAN relaxation, 126 runs (170 atoms): 123 to 1,141 s each on 16 vCPUs (AMD EPYC, Intel Xeon).", "HSE06 single point, 4 runs (170 atoms): 560 to 1,243 s each on 16 vCPUs (Intel Xeon)."]}